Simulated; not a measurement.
{"formula": "CdZn(SCN)4", "space_group": "I-4", "property": "spin–orbit splittings at the band edges", "method": {"name": "r²SCAN with spin–orbit coupling", "program": "dft", "known_error": "In our tests on 11 semiconductors with no atom heavier than tellurium, r²SCAN's split-off energies were typically 5% under the measured ones (in Carrier and Wei, arXiv:cond-mat/0403409), while its gaps are usually too narrow, and its spin splittings have had only one test against measurement (Sakano et al., arXiv:1205.3005)."}, "notes": ["The bands, and so the gap, were made self-consistent with spin–orbit coupling, with no atom moved.", "Coordinates of k are in the reciprocal axes of the conventional cell.", "The remaining notes are on the crystal's structure and ground state.", "The gap in r²SCAN is typically 20 to 30% too narrow, by our tests."], "structure": {"cell": {"a": 11.116, "c": 4.548}, "sites": [["Cd", "2a", 0, 0, 0], ["Zn", "2c", 0, 0.5, 0.25], ["C", "8g", 0.0734, 0.2753, 0.8849], ["N", "8g", 0.0441, 0.3611, 0.0131], ["S", "8g", 0.1179, 0.1571, 0.6993]], "relaxed_in": "r²SCAN", "starting_structure": "a measured one from the Crystallography Open Database"}, "values": {"r²SCAN_gap_without_the_coupling_eV": 3.93, "r²SCAN_gap_with_the_coupling_eV": 3.93, "valence_top_at": "zone-boundary point k = (0.5, 0, 0.5)", "conduction_bottom_at": "Γ", "valence_spin_splitting_meV": 0, "valence_spin_splitting_coefficient_α_eV_Å": "under 0.05", "conduction_spin_splitting_meV": 0, "conduction_spin_splitting_coefficient_α_eV_Å": "under 0.05"}, "ground_state": {"method": "r²SCAN", "program": "dft", "energy_above_hull_meV_per_atom": 271, "magnetic_order": "none"}, "notes_on_the_results": {"notes": ["Without the coupling, neither edge is a threefold level that lies clear of the other bands, so no split-off energy is given.", "Spins at the valence edge: the band's two branches lie within 1 meV of each other. Near the zone-boundary point k = (0.5, 0, 0.5) they have no splitting that is linear in k, or one with a coefficient under 0.05 eV Å. The fit gives about 0.019, which is too small to be resolved here.", "Spins at the conduction edge: the band's two branches lie within 1 meV of each other. Near Γ they have no splitting that is linear in k, or one with a coefficient under 0.05 eV Å. The fit gives about 0.005, which is too small to be resolved here."]}, "run_times": {"this_property": ["r²SCAN+SOC single point with band energies (14 atoms, 45 k-points, with a search for the band edges over many further k-points): 32 s on 16 vCPUs (AMD EPYC)."]}}